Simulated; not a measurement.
{"formula": "MnS6F2", "space_group": "C2/m", "property": "effective masses", "method": {"name": "r²SCAN+rVV10 without spin–orbit coupling or phonons, as the bare bands' conductivity masses, averaged over each edge's carriers at 300 K", "program": "The DFT code and BoltzTraP2 26.3.1", "known_error": "We have no test on magnets, whose masses depend strongly on the functional."}, "notes": ["A carrier's mass is the harmonic mean over directions.", "The distance to the next band is the least at one k-point, among the states within 0.1 eV of the edge.", "The moments are held in their order, which a real crystal may have lost at 300 K. Another order, even of nearly the same energy, can halve or double a heavy mass.", "The remaining notes are on the crystal's structure and ground state.", "Without a U, the gap in r²SCAN+rVV10 of a compound with moments on an open d shell can be several times too narrow.", "r²SCAN+rVV10 can choose the wrong magnetic order, or give one to a crystal that really has none."], "values": {"electron_mass_mₑ": 1.0, "electron_masses_by_direction_mₑ": {"along b": 0.61, "along [101]": 1.1, "at 21° from the normal to the ab plane": 2.9}, "electron_mass_within_layers_mₑ": 1.6, "electron_density_of_states_mass_mₑ": 1.7, "effective_density_of_conduction_states_at_300_K_per_cm3": 5.8e+19, "distance_to_the_next_conduction_band_of_its_spin_eV": 0.29, "hole_mass_mₑ": 2.6, "hole_masses_by_direction_mₑ": {"at 21° from [10−1]": 1.8, "at 26° from [101]": 3.2, "along b": 3.6}, "hole_mass_within_layers_mₑ": 2.3, "hole_density_of_states_mass_mₑ": 4.1, "effective_density_of_valence_states_at_300_K_per_cm3": 2.1e+20, "distance_to_the_next_valence_band_of_its_spin_eV": 0.14}, "structure": {"cell": {"a": 8.962, "b": 10.478, "c": 3.545, "beta": 89.74}, "sites": [["Mn", "2a", 0, 0, 0], ["S", "4i", 0.2938, 0, 0.8662], ["S", "8j", 0.1039, 0.3435, 0.8789], ["F", "4h", 0, 0.1163, 0.5]], "relaxed_in": "r²SCAN+rVV10", "starting_structure": "a calculated one from the Alexandria database"}, "ground_state": {"method": "r²SCAN+rVV10", "program": "dft", "energy_above_hull_meV_per_atom": 194, "magnetic_order": "antiferromagnetic"}, "notes_on_the_results": {"notes": ["The magnetic cell is twice as large as the crystal's primitive cell. That folds the bands, so the next band can be the same one, brought from another wavevector."]}, "run_times": {"this_property": ["r²SCAN+rVV10 single point with band energies, 7 runs (18 atoms, 144 k-points, spin-polarised): from 14 s (bands at 2 k-points) to 52 s (bands at 270 k-points) on 16 vCPUs (AMD EPYC), summing to 4.0 min.", "BoltzTraP2, band interpolation and Boltzmann transport (18 atoms, 12 bands, 805 irreducible k-points): 31 s on 4 vCPUs (AMD EPYC).", "Together these used 66 vCPU-minutes."]}}